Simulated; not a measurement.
{"formula": "PtC4N2H16Cl6", "space_group": "Immm", "property": "phonon spectrum", "method": {"name": "harmonic phonons by finite displacements in r²SCAN+rVV10", "program": "Our DFT code for the forces and phonopy 4.13 for the interpolation, with our own scripts for the force constants and sums", "known_error": "In our tests of r²SCAN, 11 of 136 crystals with a measured structure had an imaginary mode, and in 7 crystals whose lowest mode was at 20i to 73i cm⁻¹, VASP's lay within 9 cm⁻¹ of it."}, "notes": ["The force constants are from frozen waves at 5 distinct wavevectors, on a superlattice that is at least 13 Å across.", "The LO–TO splitting is from Born charges and ε∞ found by perturbation theory in our DFT code with r²SCAN.", "The optical frequencies at Γ are without the shift of the longitudinal modes.", "The zone's boundary is listed only where a wave doubles the cell.", "The low modes, which move whole molecules or free atoms against one another, weren't tested against measurement.", "The dispersion's lines are in the reciprocal axes of the conventional cell, and run from Γ up to the wave that doubles the primitive cell. A point with * is interpolated, which is least sure for the lowest branches, and can make a real mode imaginary. At ζ = 0 the longitudinal modes have their shift for that direction.", "A negative frequency is an imaginary one.", "Wavevectors q are in the reciprocal axes of the conventional cell.", "The values leave out spin–orbit coupling.", "The remaining notes are on the crystal's structure and ground state.", "In a crystal of molecules, the gap in r²SCAN+rVV10 was typically 35 to 45% narrower than by G₀W₀ in our tests.", "With spin–orbit coupling a gap in r²SCAN+rVV10 is usually too narrow, so it needn't be nearer the real one than the gap without."], "caution": "Some of these results are doubtful; see the notes after them.", "values": {"has_imaginary_modes": true, "most_imaginary_frequency_cm-1": -63, "most_imaginary_at": "Γ", "highest_frequency_cm-1": 3380, "optical_frequencies_at_gamma_cm-1": [-63, -12, 20, 51, 57, 60, 77, 80, 83, 100, 101, 106, 109, 111, 114, 149, 155, 159, 166, 168, 174, 181, 186, 188, 191, 192, 256, 271, 309, 311, 315, 318, 327, 335, 402, 404, 783, 786, 899, 900, 1000, 1003, 1017, 1018, 1067, 1073, 1240, 1242, 1255, 1262, 1357, 1367, 1389, 1404, 1416, 1418, 1444, 1444, 1468, 1473, 1474, 1479, 1488, 1489, 1493, 1501, 1604, 1617, 3072, 3072, 3072, 3072, 3172, 3172, 3172, 3172, 3175, 3176, 3176, 3176, 3343, 3345, 3366, 3369], "highest_longitudinal_frequency_at_gamma_cm-1": 3380, "frequencies_at_zone_boundary_cm-1": {"q = (0, 1/2, 1/2)": [-50, -43, 5, 17, 28, 44, 53, 60, 61, 76, 81, 83, 102, 107, 108, 111, 119, 119, 150, 155, 157, 164, 172, 178, 179, 181, 182, 187, 190, 264, 265, 309, 311, 316, 318, 331, 336, 402, 404, 783, 786, 899, 900, 1002, 1005, 1019, 1020, 1069, 1072, 1240, 1240, 1257, 1257, 1357, 1363, 1390, 1400, 1417, 1419, 1444, 1444, 1472, 1473, 1474, 1474, 1483, 1490, 1498, 1499, 1605, 1617, 3072, 3072, 3073, 3073, 3171, 3172, 3172, 3172, 3175, 3175, 3176, 3176, 3345, 3347, 3366, 3369], "q = (0, 0, 1)": [-45, -42, 33, 35, 40, 44, 53, 57, 63, 78, 79, 84, 98, 104, 112, 112, 120, 124, 150, 155, 155, 167, 169, 170, 175, 182, 186, 188, 190, 259, 269, 309, 311, 317, 318, 329, 336, 402, 404, 782, 788, 899, 902, 1000, 1010, 1018, 1021, 1068, 1071, 1238, 1243, 1255, 1256, 1355, 1361, 1389, 1395, 1417, 1418, 1442, 1449, 1468, 1470, 1476, 1483, 1485, 1488, 1488, 1503, 1605, 1618, 3072, 3072, 3072, 3073, 3171, 3172, 3172, 3172, 3175, 3176, 3176, 3176, 3344, 3350, 3366, 3369], "q = (1/2, 1/2, 0)": [-6, 28, 33, 34, 48, 48, 49, 53, 64, 66, 74, 82, 108, 109, 112, 113, 117, 130, 147, 158, 158, 164, 173, 174, 175, 179, 185, 187, 190, 264, 269, 308, 314, 316, 316, 327, 334, 402, 403, 790, 796, 899, 899, 1000, 1006, 1018, 1020, 1068, 1073, 1239, 1240, 1255, 1261, 1356, 1364, 1389, 1403, 1417, 1418, 1442, 1444, 1470, 1473, 1474, 1478, 1484, 1491, 1496, 1499, 1596, 1607, 3072, 3072, 3072, 3073, 3172, 3172, 3172, 3172, 3175, 3176, 3176, 3176, 3344, 3345, 3366, 3377], "q = (1/2, 0, 1/2)": [18, 26, 26, 36, 45, 45, 54, 55, 62, 64, 73, 86, 104, 112, 112, 116, 117, 120, 146, 157, 158, 168, 172, 175, 176, 183, 183, 186, 191, 265, 268, 308, 314, 316, 316, 329, 334, 402, 403, 791, 796, 899, 900, 1001, 1004, 1019, 1019, 1068, 1073, 1240, 1241, 1257, 1259, 1357, 1362, 1390, 1402, 1417, 1417, 1443, 1445, 1468, 1472, 1480, 1480, 1481, 1488, 1498, 1498, 1596, 1607, 3072, 3072, 3073, 3073, 3172, 3172, 3172, 3172, 3175, 3176, 3176, 3176, 3344, 3345, 3366, 3378]}, "dispersion_cm-1": {"(ζ, 0, 0)": {"ζ = 0": [-63, 0, 0, 0, 13, 20, 51, 57, 60, 77, 80, 83, 100, 101, 109, 111, 114, 125, 149, 155, 159, 166, 168, 174, 181, 186, 190, 191, 192, 256, 273, 309, 311, 315, 327, 328, 335, 402, 404, 783, 788, 899, 900, 1000, 1003, 1017, 1018, 1067, 1073, 1240, 1241, 1255, 1263, 1357, 1367, 1389, 1404, 1416, 1418, 1444, 1444, 1468, 1473, 1474, 1479, 1488, 1491, 1493, 1501, 1604, 1617, 3072, 3072, 3072, 3073, 3172, 3172, 3172, 3172, 3175, 3176, 3176, 3176, 3343, 3345, 3366, 3380], "ζ = 1/2*": [6, 25, 34, 39, 44, 48, 53, 53, 63, 64, 74, 86, 108, 108, 109, 111, 121, 124, 146, 157, 158, 167, 174, 174, 176, 179, 185, 187, 191, 263, 269, 308, 314, 316, 316, 328, 334, 402, 404, 790, 796, 899, 900, 1000, 1005, 1018, 1019, 1068, 1073, 1240, 1241, 1255, 1261, 1356, 1363, 1389, 1402, 1417, 1417, 1442, 1445, 1468, 1471, 1479, 1479, 1482, 1488, 1497, 1499, 1596, 1607, 3072, 3072, 3073, 3073, 3172, 3172, 3172, 3172, 3175, 3176, 3176, 3176, 3344, 3346, 3366, 3378], "ζ = 1": [-45, -42, 33, 35, 40, 44, 53, 57, 63, 78, 79, 84, 98, 104, 112, 112, 120, 124, 150, 155, 155, 167, 169, 170, 175, 182, 186, 188, 190, 259, 269, 309, 311, 317, 318, 329, 336, 402, 404, 782, 788, 899, 902, 1000, 1010, 1018, 1021, 1068, 1071, 1238, 1243, 1255, 1256, 1355, 1361, 1389, 1395, 1417, 1418, 1442, 1449, 1468, 1470, 1476, 1483, 1485, 1488, 1488, 1503, 1605, 1618, 3072, 3072, 3072, 3073, 3171, 3172, 3172, 3172, 3175, 3176, 3176, 3176, 3344, 3350, 3366, 3369]}, "(0, ζ, 0)": {"ζ = 0": [-63, -12, 0, 0, 0, 20, 54, 57, 60, 77, 80, 83, 100, 101, 106, 109, 111, 124, 149, 155, 159, 166, 168, 174, 181, 188, 188, 191, 192, 256, 271, 309, 311, 315, 318, 334, 335, 402, 404, 783, 786, 899, 900, 1000, 1003, 1017, 1021, 1067, 1073, 1240, 1241, 1255, 1262, 1357, 1367, 1389, 1404, 1416, 1421, 1444, 1444, 1468, 1473, 1475, 1479, 1488, 1489, 1493, 1501, 1604, 1617, 3072, 3072, 3072, 3073, 3172, 3172, 3172, 3172, 3175, 3176, 3176, 3176, 3343, 3345, 3366, 3369], "ζ = 1/2*": [-55, -32, 20, 21, 31, 37, 52, 57, 63, 79, 81, 82, 98, 108, 110, 111, 114, 124, 150, 156, 156, 164, 172, 179, 179, 180, 183, 187, 189, 263, 265, 308, 311, 316, 318, 331, 336, 402, 404, 783, 787, 899, 900, 1000, 1006, 1018, 1021, 1068, 1072, 1239, 1241, 1255, 1259, 1357, 1364, 1389, 1400, 1417, 1420, 1443, 1445, 1471, 1473, 1475, 1476, 1483, 1491, 1497, 1500, 1605, 1617, 3072, 3072, 3072, 3072, 3171, 3172, 3172, 3172, 3175, 3175, 3176, 3176, 3343, 3347, 3366, 3369], "ζ = 1": [-45, -42, 33, 35, 40, 44, 53, 57, 63, 78, 79, 84, 98, 104, 112, 112, 120, 124, 150, 155, 155, 167, 169, 170, 175, 182, 186, 188, 190, 259, 269, 309, 311, 317, 318, 329, 336, 402, 404, 782, 788, 899, 902, 1000, 1010, 1018, 1021, 1068, 1071, 1238, 1243, 1255, 1256, 1355, 1361, 1389, 1395, 1417, 1418, 1442, 1449, 1468, 1470, 1476, 1483, 1485, 1488, 1488, 1503, 1605, 1618, 3072, 3072, 3072, 3073, 3171, 3172, 3172, 3172, 3175, 3176, 3176, 3176, 3344, 3350, 3366, 3369]}, "(0, 0, ζ)": {"ζ = 0": [-63, -12, 0, 0, 0, 20, 51, 57, 60, 77, 80, 83, 100, 101, 106, 109, 114, 122, 149, 155, 159, 166, 168, 174, 181, 186, 188, 192, 193, 256, 271, 309, 311, 318, 323, 327, 335, 403, 404, 783, 786, 899, 902, 1000, 1003, 1017, 1018, 1067, 1073, 1240, 1242, 1255, 1262, 1357, 1367, 1389, 1404, 1416, 1418, 1444, 1447, 1468, 1473, 1474, 1480, 1488, 1489, 1493, 1501, 1606, 1617, 3072, 3072, 3072, 3073, 3172, 3172, 3172, 3172, 3175, 3176, 3176, 3176, 3345, 3349, 3366, 3369], "ζ = 1/2*": [-55, -35, 18, 19, 31, 37, 50, 57, 61, 79, 81, 81, 98, 107, 108, 109, 115, 122, 149, 155, 157, 167, 168, 172, 178, 184, 187, 191, 191, 258, 271, 309, 311, 318, 320, 328, 335, 403, 403, 783, 786, 899, 902, 1001, 1006, 1018, 1019, 1068, 1072, 1239, 1242, 1255, 1259, 1357, 1363, 1389, 1400, 1417, 1418, 1443, 1448, 1468, 1471, 1475, 1483, 1485, 1489, 1491, 1502, 1605, 1617, 3072, 3072, 3073, 3073, 3171, 3172, 3172, 3172, 3175, 3176, 3176, 3176, 3345, 3349, 3366, 3369], "ζ = 1": [-45, -42, 33, 35, 40, 44, 53, 57, 63, 78, 79, 84, 98, 104, 112, 112, 120, 124, 150, 155, 155, 167, 169, 170, 175, 182, 186, 188, 190, 259, 269, 309, 311, 317, 318, 329, 336, 402, 404, 782, 788, 899, 902, 1000, 1010, 1018, 1021, 1068, 1071, 1238, 1243, 1255, 1256, 1355, 1361, 1389, 1395, 1417, 1418, 1442, 1449, 1468, 1470, 1476, 1483, 1485, 1488, 1488, 1503, 1605, 1618, 3072, 3072, 3072, 3073, 3171, 3172, 3172, 3172, 3175, 3176, 3176, 3176, 3344, 3350, 3366, 3369]}}, "density_of_states": {"bin_width_cm-1": 200, "percent_of_modes": [32, 9, 2, 2, 2, 7, 8, 15, 2, 0, 0, 0, 0, 0, 0, 14, 5], "percent_imaginary": 1.6}, "mean_frequency_cm-1": null, "zero_point_energy_meV_per_atom": null, "vibrational_entropy_J_per_K_mol_atoms": null, "isochoric_heat_capacity_J_per_K_mol_atoms": null}, "structure": {"cell": {"a": 6.924, "b": 9.946, "c": 11.095}, "sites": [["N", "4i", 0, 0, 0.2072], ["H", "8l", 0, 0.2111, 0.2209], ["H", "8m", 0.1179, 0, 0.1511], ["H", "16o", 0.1289, 0.1255, 0.3364], ["Pt", "2b", 0, 0.5, 0.5], ["C", "8l", 0, 0.1245, 0.2806], ["Cl", "4j", 0.5, 0, 0.2109], ["Cl", "8n", 0.2597, 0.1644, 0]], "relaxed_in": "r²SCAN+rVV10", "starting_structure": "a calculated one from the Materials Project"}, "ground_state": {"method": "r²SCAN+rVV10", "program": "our DFT code", "energy_above_hull_meV_per_atom": 74, "magnetic_order": "none"}, "notes_on_the_results": {"notes": ["There are imaginary modes at 4 of the 5 wavevectors that were calculated. The lowest calculated mode is 63i cm⁻¹ at Γ. It has 55% of its kinetic energy on H, 19% on Cl, 15% on C and 11% on N. H moves furthest. So the crystal would distort at 0 K, unless zero-point motion prevents it. Heat can make such a structure stable, which harmonic phonons can't show.", "The sums over the modes don't count as values, since they need every mode to be real. With every imaginary mode, which is 1.6% of all, taken as a real one of the same size, the sums over the zone give a mean frequency of 1131 cm⁻¹, a zero-point energy of 210.3 meV per atom, and at 298 K an entropy of 17.6 and a heat capacity of 11.4 J/(K·mol of atoms). The lowest gap in the spectrum runs from 87 to 97 cm⁻¹."]}, "run_times": {"this_property": ["Our DFT code, r²SCAN+rVV10 single point, 115 runs: from 10 s (29 atoms, 128 k-points) to 73 s (58 atoms, 64 k-points) on 16 vCPUs, summing to 71 min.", "Our DFT code, r²SCAN DFPT permittivity and Born charges with their ground state (29 atoms, 45 k-points, further k-points of its own for the field's response): 24 s on 16 vCPUs (Intel Xeon).", "phonopy, phonon spectrum and thermal properties from given force constants (29 atoms): 10 s on 4 vCPUs (AMD EPYC).", "phonopy, phonon density of states from given force constants (29 atoms): 5 s on 4 vCPUs (AMD EPYC).", "phonopy, phonon dispersion from given force constants (29 atoms): 2 s on 4 vCPUs (AMD EPYC).", "Together these used 19 vCPU-hours."]}}